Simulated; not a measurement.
{"material": "GdB₂ on AlAs(001)", "family": "metallic compounds on III–V and II–VI semiconductors", "design": {"semiconductor": "AlAs", "face": "(001)", "contact": "GdB2"}, "name": "GdB₂ on AlAs(001)", "semiconductor": "AlAs", "semiconductor_face": "(001)", "contact": "GdB2", "contact_structure": "relaxed from COD 1510702", "contact_space_group": "P6/mmm", "spin": "none, so any magnetic order is left out", "terminating_element": null, "segregated_element": null, "method": "Periodic cells of alternating semiconductor and contact, each with two interfaces and its own orientation of the contact, which takes the strain. The learned potential PET-MAD chose each cell's endings and arrangement. Our DFT code then relaxed all but the semiconductor's middle in r²SCAN (PAW, 480 eV). A barrier joins r²SCAN's Fermi level to the bulk's HSE06 band edges through the electrostatic potential in that middle, with spin–orbit coupling in the valence edge. It and the interface energy are means of the cell's two interfaces. The interface energy is against the bulk semiconductor and the strained contact, whose strain energy is the learned potential's, at the chemical potentials given, which are in the middle of any range that is left free, and against the pure element for any added atoms. That with no reservoir has each cell at the potentials that favour it least, of those that the two crystals allow. A relaxation has settled once its forces are under 0.12 eV/Å and the next step promises under 0.03 eV, or once they are under 0.35 eV/Å and two steps have gained under 0.03 eV.", "check_against_measurements": {"summary": "This method failed its comparison with measurements on such contacts. Against 47 published barriers of cleanly laid contacts on III–V crystals, nearly all pure metals and two on an antimony-covered face, it was 0.30 eV off (root mean square), and 0.19 eV too low on average. The difference between two contacts on one crystal was 0.22 eV off, which is worse than the 0.17 eV of predicting none, though the difference between two semiconductors under one metal did beat that. These compounds, the ordered alloys and interface energies are unchecked. So these values are this method's, and aren't known to be a real contact's.", "properties": {}}, "known_limit": "Where our DFT code holds a lanthanide's 4f shell in the core, it uses pslibrary's PAW files with an added f projector. That projector was set by agreement with VASP, so a repeat in VASP isn't wholly independent.", "notes": ["arsenic's chemical potential is against its layers as r²SCAN relaxed them, which lie much further apart than in grey arsenic", "the 4f electrons of Gd are held in the core, as for a trivalent atom", "every interface is clean and at 0 K; the search lets the outer 3 to 4 Å of each crystal mix, which for a reactive metal can take up most or all of the contact, as that may be only 11 Å thick", "the search is short and can miss the lowest arrangement, and the barriers have no image lowering or band bending", "the k-mesh is shifted to leave out the zone's centre, so states at a band's very edge aren't sampled; a negative barrier means that the Fermi level lies in the band, and its size is rough", "VASP supplied the band edges' small steps from the k-mesh to the true extrema, and the spin–orbit shift", "the learned potential was given Y in place of Gd"], "caution": "Some of these results are doubtful; see the notes after them.", "electron_barrier_eV": 1.15, "hole_barrier_eV": 0.85, "hse06_band_gap_eV": 1.99, "interface_energy_J_per_m2": 0.17, "interface_energy_with_no_reservoir_J_per_m2": 1.14, "values_are": "means over the cells", "cells_without_a_result": 0, "barrier_standard_error_eV": 0.1, "barrier_standard_error_is": "from the 0.14 eV by which such a contact's cells usually scatter", "chemical_potentials_against_the_elements_eV": {"Al": -0.63, "As": -0.63, "Gd": -0.86, "B": -0.43}, "cells": [{"contact_face": "(0001)", "contact_strains_percent": [2.8, -1.1], "area_angstrom2": 48.3, "formula": "Al25As27B30Gd20", "electron_barrier_eV": 1.1, "hole_barrier_eV": 0.89, "interface_energy_J_per_m2": 0.12, "rough_electron_barriers_at_the_semiconductors_upper_and_lower_faces_from_the_field_in_its_middle_eV": [1.22, 0.98], "k_mesh": [6, 4, 1], "largest_force_eV_per_angstrom": 0.081, "relaxation_settled": true, "thickest_mixed_layer_angstrom": 3.2, "contact_atoms": 50, "contact_atoms_over_3.6_angstrom_from_the_semiconductors": 33, "structure_from_the_learned_potential": {"lattice_angstrom": [[4.014, 4.014, 0.0], [-8.028, 4.014, 0.0], [2.084, -1.888, 38.809]], "species": ["B", "B", "B", "B", "B", "B", "B", "B", "B", "B", "Al", "Gd", "Gd", "Gd", "Gd", "As", "As", "As", "Gd", "Al", "Al", "Al", "As", "As", "As", "Al", "Al", "Al", "As", "As", "As", "Al", "Al", "Al", "As", "As", "As", "Al", "Al", "Al", "As", "As", "As", "Al", "Al", "Al", "As", "As", "As", "Al", "Al", "Al", "As", "As", "As", "Al", "Al", "Al", "As", "As", "As", "Al", "Al", "Al", "As", "As", "As", "Gd", "Gd", "Gd", "Gd", "Gd", "B", "B", "B", "B", "B", "B", "B", "B", "B", "B", "Gd", "Gd", "Gd", "Gd", "Gd", "B", "B", "B", "B", "B", "B", "B", "B", "B", "B", "Gd", "Gd", "Gd", "Gd", "Gd"], "cartesian_positions_angstrom": [[-2.472, 3.501, -15.758], [-2.997, 5.433, -15.759], [-1.655, 6.743, -15.736], [-0.535, 2.991, -15.71], [-3.767, 2.196, -15.714], [0.771, 4.331, -15.682], [-4.836, 5.928, -15.648], [-6.154, 4.63, -15.64], [-0.041, 1.169, -15.611], [2.637, 3.842, -15.592], [-1.175, 4.842, -14.408], [-3.459, 7.274, -13.826], [-4.274, 4.002, -13.803], [-1.935, 1.762, -13.766], [1.338, 2.486, -13.699], [-4.387, 5.98, -11.546], [-3.61, 2.346, -11.46], [-0.142, 1.941, -11.337], [-1.743, 4.635, -11.307], [-5.823, 3.766, -11.167], [1.852, 2.194, -9.86], [-1.957, 1.994, -9.681], [-6.029, 4.05, -8.666], [-1.958, 4.137, -8.516], [1.945, 4.04, -8.352], [-4.005, 4.024, -7.204], [-7.979, 3.975, -7.13], [-0.084, 4.023, -6.98], [-4.011, 5.996, -5.706], [0.008, 1.963, -5.673], [-4.024, 2.063, -5.674], [-2.007, 2.007, -4.257], [-2.007, 6.021, -4.257], [2.007, 2.007, -4.257], [-2.007, 4.014, -2.838], [-6.021, 4.014, -2.838], [2.007, 4.014, -2.838], [0.0, 0.0, -1.419], [0.0, 4.014, -1.419], [-4.014, 4.014, -1.419], [0.0, 2.007, 0.0], [-4.014, 2.007, 0.0], [-4.014, 6.021, 0.0], [-2.007, 6.021, 1.419], [2.007, 2.007, 1.419], [-2.007, 2.007, 1.419], [-6.021, 4.014, 2.838], [2.007, 4.014, 2.838], [-2.007, 4.014, 2.838], [0.0, 4.014, 4.257], [-4.014, 4.014, 4.257], [0.0, 0.0, 4.257], [-4.002, 2.008, 5.682], [-4.009, 6.024, 5.686], [-0.018, 2.001, 5.681], [1.993, 2.016, 7.076], [-1.991, 6.028, 7.094], [-2.012, 1.992, 7.126], [-6.009, 4.038, 8.501], [-1.976, 4.022, 8.521], [1.963, 3.981, 8.553], [-4.012, 8.008, 9.892], [-3.991, 4.055, 9.907], [-0.028, 4.004, 10.041], [-3.979, 2.11, 11.375], [-3.847, 6.054, 11.382], [-0.17, 1.875, 11.413], [-3.845, 7.85, 13.528], [-4.676, 4.505, 13.528], [-1.525, 5.382, 13.547], [-2.195, 2.186, 13.568], [1.059, 3.035, 13.59], [-6.012, 3.222, 15.376], [-2.813, 4.035, 15.385], [-6.502, 5.152, 15.387], [-0.86, 3.536, 15.391], [2.36, 4.36, 15.395], [-5.158, 6.442, 15.398], [0.417, 4.873, 15.402], [-3.336, 5.928, 15.404], [-4.113, 2.697, 15.408], [-0.336, 1.666, 15.418], [-1.44, 5.392, 17.341], [-2.232, 2.189, 17.341], [-3.835, 7.805, 17.338], [-4.647, 4.586, 17.338], [0.986, 2.995, 17.343], [-0.886, 3.536, 19.258], [2.333, 4.337, 19.26], [-3.295, 5.938, 19.267], [-4.098, 2.727, 19.265], [-6.498, 5.134, 19.262], [0.426, 4.856, 19.259], [-0.369, 1.639, 19.259], [-5.986, 3.249, 19.266], [-2.778, 4.051, 19.264], [-5.18, 6.452, 19.262], [-1.44, 5.414, 21.198], [-2.239, 2.188, 21.175], [-3.829, 7.797, 21.188], [-4.629, 4.592, 21.208], [0.977, 2.984, 21.168]]}, "structure_relaxed_in_r2scan": {"lattice_angstrom": [[4.014, 4.014, 0.0], [-8.028, 4.014, 0.0], [2.088, -1.907, 38.994]], "species": ["B", "B", "B", "B", "B", "B", "B", "B", "B", "B", "Al", "Gd", "Gd", "Gd", "Gd", "As", "As", "As", "Gd", "Al", "Al", "Al", "As", "As", "As", "Al", "Al", "Al", "As", "As", "As", "Al", "Al", "Al", "As", "As", "As", "Al", "Al", "Al", "As", "As", "As", "Al", "Al", "Al", "As", "As", "As", "Al", "Al", "Al", "As", "As", "As", "Al", "Al", "Al", "As", "As", "As", "Al", "Al", "Al", "As", "As", "As", "Gd", "Gd", "Gd", "Gd", "Gd", "B", "B", "B", "B", "B", "B", "B", "B", "B", "B", "Gd", "Gd", "Gd", "Gd", "Gd", "B", "B", "B", "B", "B", "B", "B", "B", "B", "B", "Gd", "Gd", "Gd", "Gd", "Gd"], "cartesian_positions_angstrom": [[-2.476, 3.522, -15.78], [-3.01, 5.454, -15.766], [-1.664, 6.768, -15.754], [-0.536, 3.01, -15.744], [-3.762, 2.213, -15.768], [0.766, 4.354, -15.722], [-4.829, 5.934, -15.665], [-6.146, 4.655, -15.656], [-0.048, 1.195, -15.647], [2.638, 3.876, -15.623], [-1.179, 4.88, -14.471], [-3.486, 7.32, -13.797], [-4.272, 4.005, -13.837], [-1.944, 1.75, -13.803], [1.322, 2.507, -13.74], [-4.434, 5.955, -11.552], [-3.578, 2.31, -11.437], [-0.134, 1.915, -11.332], [-1.786, 4.656, -11.246], [-5.696, 3.762, -11.123], [1.83, 2.176, -9.851], [-1.93, 1.975, -9.667], [-6.037, 4.033, -8.646], [-1.962, 4.11, -8.466], [1.953, 4.022, -8.346], [-4.024, 4.013, -7.183], [-7.982, 3.968, -7.118], [-0.067, 4.014, -6.976], [-4.008, 5.988, -5.695], [0.008, 1.956, -5.665], [-4.026, 2.054, -5.666], [-2.007, 2.007, -4.257], [-2.007, 6.021, -4.257], [2.007, 2.007, -4.257], [-2.007, 4.014, -2.838], [-6.021, 4.014, -2.838], [2.007, 4.014, -2.838], [0.0, 0.0, -1.419], [0.0, 4.014, -1.419], [-4.014, 4.014, -1.419], [0.0, 2.007, 0.0], [-4.014, 2.007, 0.0], [-4.014, 6.021, 0.0], [-2.007, 6.021, 1.419], [2.007, 2.007, 1.419], [-2.007, 2.007, 1.419], [-6.021, 4.014, 2.838], [2.007, 4.014, 2.838], [-2.007, 4.014, 2.838], [0.0, 4.014, 4.257], [-4.014, 4.014, 4.257], [0.0, 0.0, 4.257], [-4.005, 2.009, 5.665], [-4.011, 6.024, 5.667], [-0.017, 2.004, 5.664], [1.994, 2.014, 7.062], [-1.995, 6.03, 7.076], [-2.013, 1.998, 7.104], [-6.011, 4.034, 8.47], [-1.984, 4.027, 8.488], [1.967, 3.988, 8.506], [-4.018, 8.008, 9.854], [-3.995, 4.058, 9.876], [-0.025, 4.006, 9.976], [-4.0, 2.095, 11.307], [-3.905, 6.055, 11.32], [-0.16, 1.902, 11.327], [-3.83, 7.859, 13.514], [-4.668, 4.49, 13.505], [-1.539, 5.376, 13.524], [-2.187, 2.19, 13.551], [1.064, 3.044, 13.545], [-6.017, 3.21, 15.375], [-2.824, 4.027, 15.37], [-6.495, 5.165, 15.369], [-0.846, 3.535, 15.364], [2.373, 4.367, 15.378], [-5.146, 6.44, 15.375], [0.416, 4.883, 15.364], [-3.35, 5.926, 15.381], [-4.116, 2.68, 15.386], [-0.317, 1.682, 15.396], [-1.442, 5.386, 17.375], [-2.226, 2.191, 17.368], [-3.831, 7.808, 17.367], [-4.653, 4.581, 17.373], [0.993, 2.999, 17.393], [-0.886, 3.536, 19.316], [2.338, 4.341, 19.312], [-3.293, 5.934, 19.331], [-4.105, 2.731, 19.331], [-6.504, 5.137, 19.316], [0.429, 4.858, 19.321], [-0.367, 1.636, 19.332], [-5.985, 3.236, 19.321], [-2.788, 4.052, 19.32], [-5.177, 6.454, 19.314], [-1.437, 5.411, 21.291], [-2.238, 2.179, 21.274], [-3.83, 7.799, 21.286], [-4.63, 4.592, 21.288], [0.975, 2.985, 21.258]]}}, {"contact_face": "(0001)", "contact_strains_percent": [-1.1, -4.8], "area_angstrom2": 80.6, "formula": "Al41As45B54Gd36", "electron_barrier_eV": 1.19, "hole_barrier_eV": 0.8, "interface_energy_J_per_m2": 0.21, "rough_electron_barriers_at_the_semiconductors_upper_and_lower_faces_from_the_field_in_its_middle_eV": [1.25, 1.13], "k_mesh": [6, 2, 1], "largest_force_eV_per_angstrom": 0.07, "relaxation_settled": true, "thickest_mixed_layer_angstrom": 3.3, "contact_atoms": 90, "contact_atoms_over_3.6_angstrom_from_the_semiconductors": 65, "structure_from_the_learned_potential": {"lattice_angstrom": [[4.014, 4.014, 0.0], [-12.041, 8.028, 0.0], [3.776, -3.559, 38.94]], "species": ["B", "B", "B", "B", "B", "B", "B", "B", "B", "B", "B", "B", "B", "B", "B", "B", "B", "B", "Al", "Gd", "Gd", "Gd", "Gd", "Gd", "Gd", "Gd", "Gd", "As", "As", "As", "As", "As", "Gd", "Al", "Al", "Al", "Al", "Al", "As", "As", "As", "As", "As", "Al", "Al", "Al", "Al", "Al", "As", "As", "As", "As", "As", "Al", "Al", "Al", "Al", "Al", "As", "As", "As", "As", "As", "Al", "Al", "Al", "Al", "Al", "As", "As", "As", "As", "As", "Al", "Al", "Al", "Al", "Al", "As", "As", "As", "As", "As", "Al", "Al", "Al", "Al", "Al", "As", "As", "As", "As", "As", "Al", "Al", "Al", "Al", "Al", "As", "As", "As", "As", "As", "Al", "Al", "Al", "Al", "Al", "As", "As", "As", "As", "As", "Gd", "Gd", "Gd", "Gd", "Gd", "Gd", "Gd", "Gd", "Gd", "B", "B", "B", "B", "B", "B", "B", "B", "B", "B", "B", "B", "B", "B", "B", "B", "B", "B", "Gd", "Gd", "Gd", "Gd", "Gd", "Gd", "Gd", "Gd", "Gd", "B", "B", "B", "B", "B", "B", "B", "B", "B", "B", "B", "B", "B", "B", "B", "B", "B", "B", "Gd", "Gd", "Gd", "Gd", "Gd", "Gd", "Gd", "Gd", "Gd"], "cartesian_positions_angstrom": [[1.446, 3.655, -15.791], [0.988, 5.423, -15.755], [-8.798, 11.251, -15.755], [0.142, 2.342, -15.766], [-1.634, 2.79, -15.736], [0.595, 0.593, -15.732], [-8.323, 9.531, -15.623], [-0.741, 5.881, -15.613], [-2.088, 4.536, -15.612], [-9.693, 8.16, -15.606], [-6.564, 9.059, -15.559], [-7.48, 5.898, -15.542], [-9.239, 6.368, -15.559], [-3.888, 5.001, -15.556], [-4.344, 6.758, -15.536], [-6.13, 7.235, -15.532], [-5.225, 3.651, -15.544], [-3.001, 8.114, -15.521], [-1.266, 0.962, -14.401], [1.916, 1.99, -13.807], [-3.339, 3.141, -13.78], [-7.085, 10.996, -13.743], [-0.263, 4.006, -13.756], [-4.806, 8.527, -13.664], [-7.934, 7.793, -13.685], [-5.731, 5.428, -13.629], [-2.476, 6.256, -13.651], [-7.977, 6.031, -11.459], [-0.329, 5.95, -11.473], [-4.121, 6.118, -11.4], [-8.149, 9.911, -11.395], [0.414, 2.29, -11.397], [2.282, 4.588, -11.276], [-1.766, 3.738, -11.098], [-6.014, 9.997, -10.085], [-6.088, 6.114, -9.945], [-2.166, 6.262, -9.847], [-9.919, 9.926, -9.655], [-2.032, 4.109, -8.64], [-6.032, 8.086, -8.527], [2.073, 4.058, -8.505], [-10.057, 7.86, -8.465], [-6.06, 4.184, -8.458], [0.016, 4.018, -7.194], [-4.002, 4.002, -7.142], [-8.025, 8.009, -7.09], [-4.053, 8.047, -7.062], [3.994, 3.994, -7.033], [-0.002, 2.035, -5.696], [-8.028, 6.026, -5.655], [-8.031, 10.003, -5.657], [-0.001, 6.008, -5.717], [-4.005, 6.009, -5.697], [-6.021, 10.034, -4.257], [-2.007, 6.021, -4.257], [-6.021, 6.021, -4.257], [-10.034, 10.034, -4.257], [-2.007, 2.007, -4.257], [-10.034, 8.028, -2.838], [-2.007, 8.028, -2.838], [-6.021, 8.028, -2.838], [2.007, 4.014, -2.838], [-2.007, 4.014, -2.838], [-4.014, 8.028, -1.419], [0.0, 4.014, -1.419], [-4.014, 4.014, -1.419], [-8.028, 8.028, -1.419], [4.014, 4.014, -1.419], [-8.028, 6.021, 0.0], [0.0, 6.021, 0.0], [-4.014, 6.021, 0.0], [-8.028, 10.034, 0.0], [0.0, 2.007, 0.0], [-2.007, 6.021, 1.419], [2.007, 2.007, 1.419], [-2.007, 2.007, 1.419], [-6.021, 6.021, 1.419], [-6.021, 10.034, 1.419], [-2.007, 8.028, 2.838], [2.007, 4.014, 2.838], [-2.007, 4.014, 2.838], [-6.021, 8.028, 2.838], [-10.034, 8.028, 2.838], [0.0, 4.014, 4.257], [-8.028, 8.028, 4.257], [4.014, 4.014, 4.257], [-4.014, 4.014, 4.257], [-4.014, 8.028, 4.257], [0.009, 6.025, 5.689], [-8.026, 10.038, 5.682], [-0.015, 2.004, 5.682], [-4.018, 6.013, 5.685], [-8.02, 6.022, 5.676], [1.996, 2.017, 7.08], [-6.01, 10.04, 7.087], [-2.005, 6.015, 7.092], [-6.023, 6.008, 7.106], [-2.007, 2.01, 7.128], [-10.019, 8.042, 8.495], [-6.003, 8.033, 8.507], [-2.041, 8.007, 8.529], [1.978, 3.996, 8.54], [-1.973, 4.031, 8.549], [-4.021, 4.018, 9.892], [-8.018, 12.028, 9.892], [-8.009, 8.051, 9.912], [-4.036, 8.036, 9.993], [0.008, 4.005, 10.045], [-7.998, 6.084, 11.363], [-7.911, 10.055, 11.374], [-0.094, 1.898, 11.398], [-4.16, 5.954, 11.396], [0.106, 6.12, 11.411], [-4.118, 4.1, 13.561], [-7.711, 11.776, 13.558], [-8.61, 8.506, 13.569], [-5.558, 9.471, 13.576], [-6.294, 6.346, 13.588], [-1.928, 1.899, 13.61], [-3.188, 7.303, 13.61], [1.303, 2.812, 13.62], [-1.078, 4.977, 13.64], [-9.941, 7.243, 15.443], [-10.376, 9.033, 15.454], [-5.012, 7.694, 15.449], [-6.816, 8.132, 15.446], [0.771, 4.578, 15.477], [-5.896, 4.574, 15.464], [-1.441, 6.802, 15.472], [-0.561, 3.221, 15.479], [2.568, 4.134, 15.473], [-2.357, 3.672, 15.484], [-3.68, 9.047, 15.46], [-9.016, 10.374, 15.466], [-2.807, 5.459, 15.479], [-7.282, 9.914, 15.459], [-8.155, 6.776, 15.46], [-4.546, 5.921, 15.474], [0.308, 6.336, 15.492], [-0.102, 1.473, 15.484], [-7.703, 11.714, 17.428], [-8.599, 8.586, 17.414], [-1.903, 1.896, 17.462], [1.219, 2.796, 17.448], [-4.123, 4.12, 17.451], [-1.009, 5.011, 17.462], [-6.352, 6.355, 17.418], [-3.225, 7.246, 17.43], [-5.472, 9.475, 17.411], [-7.262, 9.921, 19.353], [-8.144, 6.796, 19.348], [2.548, 4.12, 19.404], [-10.388, 9.028, 19.376], [0.328, 6.346, 19.424], [-0.567, 3.224, 19.424], [-5.909, 4.559, 19.378], [-2.79, 5.452, 19.406], [-5.016, 7.683, 19.353], [-9.926, 7.257, 19.353], [-6.799, 8.146, 19.348], [-0.113, 1.461, 19.405], [-9.033, 10.382, 19.378], [-2.335, 3.683, 19.425], [0.781, 4.577, 19.425], [-4.554, 5.915, 19.377], [-1.435, 6.804, 19.404], [-3.67, 9.036, 19.353], [-7.712, 11.718, 21.335], [-8.603, 8.594, 21.279], [-1.906, 1.891, 21.41], [1.218, 2.785, 21.39], [-4.121, 4.131, 21.386], [-1.006, 5.013, 21.407], [-6.34, 6.352, 21.278], [-3.213, 7.248, 21.332], [-5.466, 9.481, 21.258]]}, "structure_relaxed_in_r2scan": {"lattice_angstrom": [[4.014, 4.014, 0.0], [-12.041, 8.028, 0.0], [3.775, -3.562, 39.144]], "species": ["B", "B", "B", "B", "B", "B", "B", "B", "B", "B", "B", "B", "B", "B", "B", "B", "B", "B", "Al", "Gd", "Gd", "Gd", "Gd", "Gd", "Gd", "Gd", "Gd", "As", "As", "As", "As", "As", "Gd", "Al", "Al", "Al", "Al", "Al", "As", "As", "As", "As", "As", "Al", "Al", "Al", "Al", "Al", "As", "As", "As", "As", "As", "Al", "Al", "Al", "Al", "Al", "As", "As", "As", "As", "As", "Al", "Al", "Al", "Al", "Al", "As", "As", "As", "As", "As", "Al", "Al", "Al", "Al", "Al", "As", "As", "As", "As", "As", "Al", "Al", "Al", "Al", "Al", "As", "As", "As", "As", "As", "Al", "Al", "Al", "Al", "Al", "As", "As", "As", "As", "As", "Al", "Al", "Al", "Al", "Al", "As", "As", "As", "As", "As", "Gd", "Gd", "Gd", "Gd", "Gd", "Gd", "Gd", "Gd", "Gd", "B", "B", "B", "B", "B", "B", "B", "B", "B", "B", "B", "B", "B", "B", "B", "B", "B", "B", "Gd", "Gd", "Gd", "Gd", "Gd", "Gd", "Gd", "Gd", "Gd", "B", "B", "B", "B", "B", "B", "B", "B", "B", "B", "B", "B", "B", "B", "B", "B", "B", "B", "Gd", "Gd", "Gd", "Gd", "Gd", "Gd", "Gd", "Gd", "Gd"], "cartesian_positions_angstrom": [[1.455, 3.659, -15.825], [0.988, 5.418, -15.772], [-8.806, 11.246, -15.785], [0.133, 2.333, -15.82], [-1.625, 2.79, -15.764], [0.595, 0.592, -15.767], [-8.329, 9.528, -15.662], [-0.734, 5.882, -15.652], [-2.083, 4.544, -15.64], [-9.688, 8.16, -15.657], [-6.571, 9.057, -15.596], [-7.484, 5.894, -15.614], [-9.23, 6.376, -15.595], [-3.878, 5.007, -15.6], [-4.354, 6.753, -15.601], [-6.13, 7.23, -15.605], [-5.222, 3.65, -15.595], [-3.001, 8.121, -15.594], [-1.253, 0.965, -14.484], [1.901, 1.962, -13.809], [-3.358, 3.18, -13.772], [-7.057, 10.955, -13.78], [-0.244, 3.996, -13.77], [-4.818, 8.516, -13.719], [-7.921, 7.783, -13.721], [-5.744, 5.422, -13.68], [-2.494, 6.276, -13.692], [-7.994, 5.98, -11.43], [-0.338, 5.959, -11.462], [-4.093, 6.027, -11.376], [-8.147, 9.952, -11.369], [0.392, 2.352, -11.324], [2.276, 4.625, -11.208], [-1.775, 3.786, -11.086], [-6.023, 10.009, -10.056], [-6.08, 6.093, -9.95], [-2.167, 6.257, -9.824], [-9.921, 9.93, -9.64], [-2.037, 4.106, -8.616], [-6.034, 8.075, -8.536], [2.073, 4.043, -8.445], [-10.05, 7.869, -8.45], [-6.062, 4.181, -8.445], [-0.003, 4.02, -7.177], [-4.006, 4.012, -7.132], [-8.016, 8.006, -7.084], [-4.059, 8.044, -7.066], [4.011, 3.998, -7.016], [-0.004, 2.04, -5.682], [-8.028, 6.022, -5.652], [-8.027, 10.002, -5.65], [0.001, 6.014, -5.707], [-4.01, 6.011, -5.686], [-6.021, 10.034, -4.257], [-2.007, 6.021, -4.257], [-6.021, 6.021, -4.257], [-10.034, 10.034, -4.257], [-2.007, 2.007, -4.257], [-10.034, 8.028, -2.838], [-2.007, 8.028, -2.838], [-6.021, 8.028, -2.838], [2.007, 4.014, -2.838], [-2.007, 4.014, -2.838], [-4.014, 8.028, -1.419], [0.0, 4.014, -1.419], [-4.014, 4.014, -1.419], [-8.028, 8.028, -1.419], [4.014, 4.014, -1.419], [-8.028, 6.021, 0.0], [0.0, 6.021, 0.0], [-4.014, 6.021, 0.0], [-8.028, 10.034, 0.0], [0.0, 2.007, 0.0], [-2.007, 6.021, 1.419], [2.007, 2.007, 1.419], [-2.007, 2.007, 1.419], [-6.021, 6.021, 1.419], [-6.021, 10.034, 1.419], [-2.007, 8.028, 2.838], [2.007, 4.014, 2.838], [-2.007, 4.014, 2.838], [-6.021, 8.028, 2.838], [-10.034, 8.028, 2.838], [0.0, 4.014, 4.257], [-8.028, 8.028, 4.257], [4.014, 4.014, 4.257], [-4.014, 4.014, 4.257], [-4.014, 8.028, 4.257], [0.005, 6.025, 5.672], [-8.029, 10.037, 5.665], [-0.015, 2.006, 5.666], [-4.02, 6.017, 5.671], [-8.022, 6.022, 5.661], [1.996, 2.012, 7.063], [-6.014, 10.039, 7.065], [-2.008, 6.021, 7.074], [-6.027, 6.017, 7.088], [-2.01, 2.012, 7.102], [-10.027, 8.036, 8.466], [-6.015, 8.04, 8.482], [-2.042, 8.017, 8.495], [1.979, 3.999, 8.498], [-1.984, 4.032, 8.509], [-4.026, 4.024, 9.861], [-8.027, 12.022, 9.856], [-8.023, 8.055, 9.882], [-4.042, 8.031, 9.942], [0.005, 4.012, 9.978], [-8.026, 6.078, 11.306], [-7.994, 10.057, 11.321], [-0.049, 1.915, 11.32], [-4.132, 5.974, 11.329], [0.101, 6.102, 11.33], [-4.118, 4.094, 13.559], [-7.689, 11.78, 13.556], [-8.624, 8.503, 13.566], [-5.557, 9.446, 13.578], [-6.295, 6.351, 13.594], [-1.923, 1.897, 13.606], [-3.165, 7.299, 13.591], [1.314, 2.827, 13.589], [-1.08, 4.965, 13.604], [-9.937, 7.233, 15.458], [-10.376, 9.039, 15.46], [-5.005, 7.686, 15.45], [-6.819, 8.133, 15.452], [0.776, 4.58, 15.46], [-5.894, 4.573, 15.475], [-1.434, 6.796, 15.473], [-0.562, 3.213, 15.461], [2.573, 4.132, 15.476], [-2.352, 3.669, 15.49], [-3.67, 9.049, 15.457], [-9.006, 10.38, 15.468], [-2.807, 5.45, 15.476], [-7.288, 9.906, 15.468], [-8.167, 6.765, 15.473], [-4.53, 5.924, 15.488], [0.301, 6.323, 15.503], [-0.085, 1.482, 15.498], [-7.697, 11.717, 17.479], [-8.6, 8.579, 17.467], [-1.905, 1.89, 17.512], [1.224, 2.803, 17.497], [-4.118, 4.113, 17.502], [-1.007, 4.993, 17.51], [-6.348, 6.353, 17.468], [-3.216, 7.252, 17.481], [-5.473, 9.468, 17.477], [-7.274, 9.911, 19.444], [-8.148, 6.788, 19.439], [2.547, 4.11, 19.491], [-10.394, 9.022, 19.454], [0.318, 6.332, 19.512], [-0.575, 3.212, 19.507], [-5.919, 4.553, 19.456], [-2.797, 5.45, 19.487], [-5.025, 7.67, 19.443], [-9.914, 7.259, 19.443], [-6.798, 8.14, 19.432], [-0.102, 1.464, 19.49], [-9.021, 10.386, 19.462], [-2.328, 3.682, 19.506], [0.787, 4.58, 19.511], [-4.546, 5.923, 19.457], [-1.434, 6.802, 19.479], [-3.659, 9.044, 19.445], [-7.688, 11.711, 21.462], [-8.607, 8.596, 21.406], [-1.904, 1.875, 21.516], [1.225, 2.778, 21.495], [-4.131, 4.132, 21.476], [-1.018, 5.004, 21.508], [-6.337, 6.346, 21.41], [-3.212, 7.25, 21.454], [-5.467, 9.469, 21.389]]}}], "notes_on_the_results": {"notes": ["in cells 1 and 2 the two interfaces together are rich in the semiconductor's anions, as the search could choose among a face's endings and add atoms; a real contact with fewer to draw on could have another barrier", "in all of its cells the two crystals have mixed, so the interface isn't abrupt: the barrier there is that of the mixed layer found, and not of the contact's own crystal and face, and the interface energy includes the heat of that reaction, as far as this thin cell and short search let it go", "the search could add or remove atoms at the chemical potentials given, as if from a reservoir, and the interface energy includes what that gained; had the two crystals been their only source, with pure elements left over, the same cells would give 1.14 J/m², or less if those elements reacted in turn"]}, "run_times": ["structure search with the learned potential PET-MAD, 2 runs (102 to 176 atoms): 450 to 753 s each on 16 vCPUs (AMD EPYC).", "r²SCAN relaxation in our DFT code, 2 runs (102 to 176 atoms): 396 to 1,851 s each on 16 vCPUs (Intel Xeon).", "r²SCAN single point in our DFT code, 2 runs (102 to 176 atoms): 744 to 1,726 s each on 16 vCPUs (Intel Xeon)."]}